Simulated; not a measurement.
{"formula": "KInS2", "space_group": "I4/mcm", "property": "lattice thermal conductivity", "of": {"temperature_K": 300}, "method": {"name": "the phonons' Boltzmann equation with three-phonon, four-phonon and isotope scattering, and wave-like tunnelling between branches, on forces from r²SCAN", "program": "The DFT code, phono3py 4.13 and FourPhonon 1.3, with our own scripts for the force constants", "known_error": "In our test of r²SCAN near 300 K on 7 crystals with such strongly damped phonons, it was typically a factor of 1.4 from the measured value, and mostly too low."}, "notes": ["The crystal is taken as perfectly ordered, and any mixing of its elements on one kind of site, as in a solid solution, would usually lower the conductivity, and greatly if their masses differ widely.", "The conductivity is a mean over directions, for the perfect lattice as it is at 0 K, whether or not that survives to this temperature.", "The force constants were fitted to the forces in 90 randomly displaced supercells, with Born charges found by perturbation theory with r²SCAN.", "The strongest bonds set the cubic forces' share, which says little of a loosely held atom.", "The carriers' medians are weighted by the heat that each mode carries, and that of the free path needn't be the product of the other two. These medians follow whichever modes still carry the heat, so more scattering can raise them.", "The carriers' speed along a direction is only its part that way, and the figures that name no direction are of the mean.", "Branches are counted from the lowest at each wavevector.", "The phonons' mesh has 1,458 wavevectors, and a listed mode's share of the heat is that of all its equivalent wavevectors together. The modes nearest Γ also stand for the longer waves that the mesh misses, so their shares, and those of the lowest frequencies, depend on the mesh. The four-phonon rates are sampled at random, so the lifetime and share of a mode that is scattered mostly that way can be far off.", "Tunnelling between branches is in the conductivity, and is left out of the shares of the heat and of the medians.", "Wavevectors q are in the reciprocal axes of the conventional cell.", "The remaining notes are on the crystal's structure and ground state.", "The gap in r²SCAN is typically 20 to 30% too narrow, by our tests."], "caution": "Some of these results are doubtful; see the notes after them.", "values": {"conductivity_W_per_m_K": 2.6, "conductivity_by_axis_W_per_m_K": {"a": 1.4, "b": 1.4, "c": 5.2}, "isotopically_pure_conductivity_W_per_m_K": 2.6, "conductivity_in_100_nm_grains_W_per_m_K": 2.0, "conductivity_by_axis_within_one_100_nm_grain_W_per_m_K": {"a": 1.1, "b": 1.1, "c": 3.9}, "frequency_below_which_heat_is_carried_in_100_nm_grains_cm-1": {"50%": 60, "90%": 133}, "percent_of_heat_by_the_lowest_three_branches_in_100_nm_grains": 54, "lattice_thermal_diffusivity_mm2_per_s": 1.7, "isochoric_heat_capacity_MJ_per_m3_K": 1.51, "heat_carriers": {"median_free_path_nm": 21, "median_speed_km_per_s": 2.5, "median_lifetime_ps": 7.6, "percent_of_heat_capacity_that_carries_half_the_heat": 1.7}, "heat_carriers_along_the_best_direction": {"median_speed_km_per_s": 2.8, "median_lifetime_ps": 7.4, "percent_of_heat_capacity_that_carries_half_the_heat": 1.1}, "heat_carriers_along_the_worst_direction": {"median_speed_km_per_s": 1.4, "median_lifetime_ps": 8.0, "percent_of_heat_capacity_that_carries_half_the_heat": 0.72}, "frequency_below_which_heat_is_carried_cm-1": {"50%": 58, "90%": 127}, "percent_of_heat_by_frequency_cm-1": {"0 to 20": 11, "20 to 40": 26, "40 to 60": 20, "60 to 80": 6, "80 to 100": 19, "100 to 120": 6, "120 to 140": 6, "140 to 160": 3, "over 160": 3}, "percent_of_heat_by_branch": {"1": 16, "2": 20, "3": 24, "4": 1, "5": 18, "6": 2, "7 to 24": 18}, "modes_that_carry_the_most_heat": [{"branch": 3, "at": "q = (1/9, 0, 1/9)", "equivalent_wavevectors": 8, "frequency_cm-1": 31, "speed_km_per_s": 4.9, "lifetime_ps": 25, "percent_of_heat": 4.3}, {"branch": 3, "at": "q = (0, 0, 1/9)", "equivalent_wavevectors": 2, "frequency_cm-1": 30, "speed_km_per_s": 5.3, "lifetime_ps": 51, "percent_of_heat": 3.3}, {"branch": 3, "at": "q = (1/9, 1/9, 1/9)", "equivalent_wavevectors": 8, "frequency_cm-1": 33, "speed_km_per_s": 4.5, "lifetime_ps": 15, "percent_of_heat": 1.9}, {"branch": 3, "at": "q = (1/9, 0, 2/9)", "equivalent_wavevectors": 8, "frequency_cm-1": 58, "speed_km_per_s": 4.8, "lifetime_ps": 15, "percent_of_heat": 1.8}, {"branch": 2, "at": "q = (1/9, 0, 1/9)", "equivalent_wavevectors": 8, "frequency_cm-1": 19, "speed_km_per_s": 2.9, "lifetime_ps": 28, "percent_of_heat": 1.8}, {"branch": 2, "at": "q = (2/9, 1/9, 1/9)", "equivalent_wavevectors": 16, "frequency_cm-1": 31, "speed_km_per_s": 2.9, "lifetime_ps": 17, "percent_of_heat": 1.5}, {"branch": 1, "at": "q = (1/9, 0, 0)", "equivalent_wavevectors": 4, "frequency_cm-1": 8, "speed_km_per_s": 1.8, "lifetime_ps": 120, "percent_of_heat": 1.4}, {"branch": 3, "at": "q = (1/9, 0, 0)", "equivalent_wavevectors": 4, "frequency_cm-1": 18, "speed_km_per_s": 3.6, "lifetime_ps": 28, "percent_of_heat": 1.4}], "heat_capacity_weighted_anharmonic_linewidth_percent_of_frequency": 4.0, "cubic_forces_at_classical_thermal_displacements_percent_of_harmonic": 22, "four_phonon_percent_of_heat_carrying_phonons_scattering": 15, "tunnelling_percent_of_conductivity": 5}, "structure": {"cell": {"a": 7.809, "c": 6.718}, "sites": [["K", "4a", 0, 0, 0.25], ["In", "4b", 0, 0.5, 0.25], ["S", "8h", 0.1676, 0.6676, 0]], "relaxed_in": "r²SCAN", "starting_structure": "a calculated one from the Materials Cloud three-dimensional crystals database, as copied in the data set Massive Atomic Diversity"}, "ground_state": {"method": "r²SCAN", "program": "dft", "energy_above_hull_meV_per_atom": 25, "magnetic_order": "none"}, "notes_on_the_results": {"notes": ["The conductivity would be 20% higher without four-phonon scattering, and unchanged in the relaxation-time approximation.", "Our own correction for the longest sound waves, which phono3py's mesh samples poorly, gives 8% of the conductivity.", "The grains' walls are taken to scatter every phonon. The conductivity in grains includes 0.12 W/(m K) of tunnelling, which was calculated again with the walls' scattering added to the modes' widths. The values by axis within one grain include tunnelling.", "Tunnelling isn't calculated again for the mean values without four-phonon scattering and with one isotope of each element, but is held at 0.12 W/(m K).", "By the fitted force constants, the lowest optical mode at Γ is 76 cm⁻¹, moving the atoms mostly perpendicular to c, with 73% of its kinetic energy on In and 19% on K; and the lowest mode of the waves that double the cell, at q = (1/2, 1/2, 0), is 43 cm⁻¹, moving the atoms mostly along c, with 68% of its kinetic energy on In and 30% on S. A mode can be low because its atoms are heavy, so these shares needn't show which atom is held most loosely.", "At 300 K its phonons are strongly damped. Heat then also shifts their frequencies, which is left out, and can change the value by a third or more.", "A separate calculation of its harmonic spectrum, by frozen waves, found no imaginary mode at its own wavevectors.", "The remaining notes are on the crystal's structure and ground state.", "The crystal lies 25 meV per atom above another structure of this formula, a measured one (COD 8104474) in space group C2/c."]}, "run_times": {"this_property": ["Drawing of randomly displaced supercells: 1 s on 4 vCPUs (AMD EPYC).", "r²SCAN single point, 58 runs: from 5 s (40 atoms, 2×2×2 k-mesh) to 19 s (40 atoms, 16 k-points) on 16 vCPUs, summing to 9.4 min.", "r²SCAN single point, 36 runs: from 22 s (24 atoms, 9 k-points) to 38 s (40 atoms, 6 k-points) on 4 vCPUs (Intel Xeon), summing to 19 min.", "r²SCAN DFPT permittivity and Born charges with their ground state (8 atoms, 72 k-points, further k-points of its own for the field's response): 28 s on 4 vCPUs (Intel Xeon).", "phono3py and FourPhonon, phonon Boltzmann transport with three-phonon scattering and randomly sampled four-phonon processes, after a fit of force constants to given forces (8 atoms, 1,458 three-phonon q-points): 5.5 min on 16 vCPUs (AMD EPYC).", "Together these used 5.3 vCPU-hours."]}}